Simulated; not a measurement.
{"formula": "Tl2AuAsS4", "space_group": "P2_1/m", "property": "Mössbauer parameters", "of": {"nucleus": "197Au"}, "method": {"name": "r²SCAN+rVV10", "program": "dft", "known_error": "Those of linear gold(I) were 11 to 38% too small, and those of square-planar gold(III) up to 1.9 mm/s off, most of all where the measured one is near zero."}, "notes": ["Spin–orbit coupling is left out, which can move the gradients at and beside Tl and Au. In our tests it moved some heavy elements' by next to nothing, and Bi's in Bi₂Se₃ by over half.", "The line was fitted to shifts from −1.47 to +2.45 mm/s, so one outside that range may be further off.", "The remaining notes are on the crystal's structure and ground state.", "Without spin–orbit coupling, a narrow gap in r²SCAN+rVV10 of a compound of Sb, Te, Hg or Tl can be too wide as well as too narrow."], "structure": {"cell": {"a": 6.471, "b": 6.795, "c": 9.219, "beta": 93.38}, "sites": [["Tl", "2e", 0.2038, 0.25, 0.4588], ["Tl", "2e", 0.5722, 0.25, 0.8508], ["Au", "2a", 0, 0, 0], ["As", "2e", 0.7048, 0.25, 0.2751], ["S", "2e", 0.4099, 0.25, 0.1531], ["S", "2e", 0.6882, 0.25, 0.5064], ["S", "4f", 0.1186, 0.0193, 0.7702]], "relaxed_in": "r²SCAN+rVV10", "starting_structure": "a guess, made by putting other elements into another crystal's structure, and relaxing or resizing it with learned potentials"}, "values": {"sites": {"Au": {"isomer_shift_mm_per_s": null, "quadrupole_splitting_mm_per_s": -5.59, "Vzz_1e21_V_per_m2": -51.0, "asymmetry": 0.45, "Vzz_axis": "towards a neighbouring S"}}}, "ground_state": {"method": "r²SCAN+rVV10", "program": "dft", "energy_above_hull_meV_per_atom": 3, "magnetic_order": "none"}, "notes_on_the_results": {"notes": ["The parameters are for atoms at rest. Velocities are for the γ ray of 77.3 keV. The splitting has the sign of eQVzz, for the ground level's tabulated quadrupole moment Q of +547 mb (Stone, IAEA, INDC(NDS)-0833, 2021).", "At Au the isomer shift comes out as +2.48 mm/s.", "By Löwdin's projections in the DFT code, Au's d orbitals hold 9.64 electrons, and dxy + dx²−y² − (dxz + dyz)/2 − dz² is +0.25, with z along the axis of Vzz. These counts move charge from anions to cations, so they compare only between sites with like neighbours, and to about 0.03 electron. A positive imbalance makes Vzz more positive, but uneven p orbitals, which aren't counted, often outweigh it.", "The isomer shift is against a source in Pt, from the density at the nucleus by a straight line that is fitted to the measured shifts of 12 sites. It misses those by nearly a fifth of their range, so the shift isn't given as a value."]}, "run_times": {"this_property": ["r²SCAN+rVV10 single point with electric field gradients (16 atoms, 96 k-points): 31 s on 4 vCPUs (Intel Xeon).", "r²SCAN+rVV10 single point (16 atoms, 96 k-points): 26 s on 16 vCPUs (Intel Xeon).", "Together these used 9.0 vCPU-minutes."]}}